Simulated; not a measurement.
{"formula": "Rb3PaU3Se8", "space_group": "R-3m", "property": "orbital make-up of the electronic states", "method": {"name": "r²SCAN+rVV10, with Löwdin's projections of the states", "program": "our DFT code", "known_error": "In our tests on 61 crystals, our DFT code and VASP agreed within 0.05 eV on a centre and 1 point on a share nine times in ten, but another choice of orbitals often changes a share by 10 to 60% of itself, and typically moves a centre by 0.1 eV, or by 0.3 for an early metal's d and 0.7 for a metal's p."}, "notes": ["Our DFT code projects the states on free atoms' orbitals, made orthogonal by Löwdin's method, and our own script averages over energy, so counts and shares are approximate.", "The remaining notes are on the crystal's structure and ground state.", "Few compounds of Pa have been made, so a missing competing phase is likelier than usual.", "A partly filled 5f shell has several states in r²SCAN, and a calculation can end in one that is up to 0.1 eV per atom above the lowest, with another gap and another ranking of the magnetic orders.", "The ground state's moments on protactinium and uranium are the spins alone, without the orbital moments that spin–orbit coupling brings. The real moments on protactinium and uranium, and their order, may be quite different, or they may vanish.", "r²SCAN puts the filled 5f levels of protactinium and uranium too high and the empty ones too low, so the real gap may be much wider than r²SCAN's.", "r²SCAN+rVV10 can choose the wrong magnetic order, or give one to a crystal that really has none."], "caution": "The crystal's structure or ground state is in some doubt; see the notes after the results.", "structure": {"cell": {"a": 8.534, "c": 24.054}, "sites": [["Rb", "9d", 0.5, 0, 0.5], ["Pa", "3a", 0, 0, 0], ["U", "9e", 0.5, 0, 0], ["Se", "6c", 0, 0, 0.2659], ["Se", "18h", 0.1636, 0.8364, 0.0658]], "relaxed_in": "r²SCAN+rVV10", "starting_structure": "a calculated one from the Alexandria database"}, "values": {"filled_shells": null, "shares_of_the_band_edges_percent": null}, "ground_state": {"method": "r²SCAN+rVV10", "program": "our DFT code", "energy_above_hull_meV_per_atom": 10, "magnetic_order": "ferromagnetic", "kind_of_order_is_decided_in_this_method": false}, "notes_on_the_results": {"notes": ["A run for this analysis departs from the ground state's: the gap between the same k-points is 0.23 eV in place of 0.07. So one of the two isn't converged, or they are in different states. For that reason its figures, which follow, don't count as the crystal's values. Filled states per atom, of the shells that this analysis covers, with their centre, and in brackets their mean energies around the 10% and the 90% mark: Rb 4p, 6.0 electrons at −12.37 eV (−12.76 to −12.22); Pa 6d, 2.4 electrons at −4.92 eV (−13.52 to −2.47); Pa 5f, 1.7 electrons at −1.29 eV (−3.36 to −0.02); U 6d, 2.0 electrons at −4.78 eV (−13.47 to −2.36); U 5f, 3.1 electrons at −0.64 eV (−2.50 to −0.36); Se 4p, 4.6 electrons at −3.49 eV (−4.56 to −2.68). Energies are from the valence-band top, and states are counted down to −12 eV, or −17 for Rb 4p, Pa 6d, U 6d and Se 4p. A shell may have gaps between its marks, and a little weight in a distant band can pull either one far out. The d shells of Pa and U are wide enough to take in part of their neighbours' states, so their counts can be too high. The highest energy at which Rb 4p holds most of the states is −12.03 eV, and the next band begins 6.75 eV above that. In reality the 5f states of Pa and U are much changed by spin–orbit coupling and by correlation, which are left out, so their figures are only a rough guide.", "A run for this analysis departs from the ground state's: the gap between the same k-points is 0.23 eV in place of 0.07. So one of the two isn't converged, or they are in different states. For that reason its figures, which follow, don't count as the crystal's values. States within 0.3 eV of the valence-band top: 44% Pa 5f, 32% U 5f, 13% U 6d, 5% Se 4p, 2% Pa 6d and 3% in other orbitals. The highest filled state itself is 51% U 6d, 24% Pa 6d, 11% Se 4p and 14% in other orbitals. The d shells of Pa and U are wide enough to take in part of their neighbours' states, so their shares can be too high. States within 0.3 eV of the conduction-band bottom: 60% Pa 5f, 16% U 6d, 10% U 5f, 6% Se 4p, 4% Pa 6d and 4% in other orbitals. The lowest empty state itself is 60% U 6d, 14% Pa 6d, 11% Se 4p and 14% in other orbitals. The analysis covers only Pa 6d, Pa 5f, U 6d, U 5f and Se 4p, so any other shell, such as the s of Rb, Pa and U, counts among the other orbitals, however large its part. The other spin's edge lies 2.38 eV below the top and 0.45 eV above the bottom. The top and the bottom have the same spin. In reality the 5f states of Pa and U are much changed by spin–orbit coupling and by correlation, which are left out, so their figures are only a rough guide.", "The remaining notes are on the crystal's structure and ground state.", "The magnetic order is undecided, since the lowest states are too close to rank with confidence."]}, "run_times": {"this_property": ["Our DFT code, r²SCAN+rVV10 single point with density of states, 2 runs (15 atoms, spin-polarised): 5.9 min (5×5×5 k-mesh, 8×8×8 k-mesh for the density of states) and 10 min (8×8×8 k-mesh) on 16 vCPUs (Intel Xeon)."]}}